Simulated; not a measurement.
{"formula": "RbAg2Cd2Cl7", "space_group": "I4/mmm", "property": "effective masses", "method": {"name": "r²SCAN+rVV10 without spin–orbit coupling or phonons, as the bare bands' conductivity masses, averaged over each edge's carriers at 300 K", "program": "The DFT code and BoltzTraP2 26.3.1"}, "notes": ["A carrier's mass is the harmonic mean over directions.", "The distance to the next band is the least at one k-point, among the states within 0.1 eV of the edge.", "Values are capped at 50 mₑ. A heavier mass is only rough, and the interpolation's noise can make it far too light.", "Coordinates of k are in the reciprocal axes of the conventional cell.", "The remaining notes are on the crystal's structure and ground state.", "r²SCAN+rVV10 puts Cu's and Ag's filled d levels too high, so such a compound's gap is typically 1 to 2 eV too narrow, and can close."], "caution": "Some of these results are doubtful; see the notes after them.", "values": {"electron_mass_mₑ": 0.45, "electron_masses_by_direction_mₑ": {"in the ab plane": 0.34, "along c": 1.2}, "electron_density_of_states_mass_mₑ": 0.49, "effective_density_of_conduction_states_at_300_K_per_cm3": 8.6e+18, "conduction_bottom_at": "Γ", "distance_to_the_next_conduction_band_eV": 1.21, "hole_mass_mₑ": 0.75, "hole_masses_by_direction_mₑ": {"in the ab plane": 0.5, "along c": "over 50"}, "hole_density_of_states_mass_mₑ": 2.4, "effective_density_of_valence_states_at_300_K_per_cm3": 9.2e+19, "valence_top_at": "zone-boundary point k = (0.5, 0.5, 0)", "distance_to_the_next_valence_band_eV": 0.0}, "structure": {"cell": {"a": 5.345, "c": 21.041}, "sites": [["Rb", "2a", 0, 0, 0], ["Ag", "4d", 0, 0.5, 0.25], ["Cd", "4e", 0, 0, 0.3793], ["Cl", "2b", 0, 0, 0.5], ["Cl", "4e", 0, 0, 0.2572], ["Cl", "8g", 0, 0.5, 0.1177]], "relaxed_in": "r²SCAN+rVV10", "starting_structure": "a calculated one from the Alexandria database"}, "ground_state": {"method": "r²SCAN+rVV10", "program": "dft", "energy_above_hull_meV_per_atom": 33, "magnetic_order": "none"}, "notes_on_the_results": {"notes": ["Holes, whose edge lies at the zone-boundary point k = (0.5, 0.5, 0): 0.50 mₑ in the ab plane and 770 along c, with a harmonic mean of 0.75. Their density-of-states mass, with all bands and valleys, is 2.37 mₑ. At the edge's own wavevector, the next band lies 0.01 eV lower. Among the states within 0.1 eV of the edge, that vertical distance falls to zero.", "The gap of these bands, 1.32 eV, is well under HSE06's with spin–orbit coupling, 2.24, so their edges may be other states than the real ones, or have other shapes."], "on_the_method": {"known_error": "These bands' gap is far from HSE06's, which our tests don't cover, and a light band's mass can then be off by a factor of two or more."}}, "run_times": {"this_property": ["r²SCAN+rVV10 single point with band energies, 3 runs (12 atoms, 36 k-points): from 6 s (bands at 1 k-point) to 17 s (bands at 25 k-points) on 4 vCPUs (Intel Xeon), summing to 37 s.", "r²SCAN+rVV10 single point with band energies, 4 runs (12 atoms, 36 k-points): from 11 s (bands at 168 k-points) to 54 s (bands at 320 k-points) on 16 vCPUs (Intel Xeon), summing to 99 s.", "BoltzTraP2, band interpolation and Boltzmann transport (12 atoms, 3 bands, 296 irreducible k-points): 9 s on 4 vCPUs (Intel Xeon).", "Together these used 29 vCPU-minutes."]}}